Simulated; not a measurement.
{"title": "The residual resistivity of Mo (bcc) with Rh on sites of Mo, 3.0 for each 100 of all its sites", "composition, at.%": {"Mo": 97.0, "Rh": 3.0}, "the perfect crystal": "Mo (bcc), Im-3m (229)", "series": ["The residual resistivity of Mo (bcc) with Rh on sites of Mo", "The residual resistivity of Mo (bcc) with defects, about 3 for each 100 of all the crystal's sites", "The residual resistivity of metals with Rh on sites of the host, about 3 for each 100 of all the crystal's sites"], "method": "The Kubo–Greenwood formula, summed by our own script on the levels and velocities of plane-wave PAW DFT in VASP 6.6.1, in r²SCAN, PBEsol and LDA, all on structures that PBEsol relaxed at 400 eV on 2×2×2 k-points. Each method has one self-consistent run on each cell, on 8 other inequivalent k-points, at 400 eV, with a Gaussian smearing of 0.1 eV and the PBE PAW datasets Mo and Rh. The runs have no spin, and no moments were tried. A periodic cell conducts perfectly by itself, so each one's conductivity, as a mean over directions, was summed with an added scattering rate η of 0.1 to 0.5 eV (a Lorentzian's half width), and fitted to 1/(ρ + aη) + cη. The result is the cells' mean ρ, and the extrapolation is our own. The atoms are at rest, so it leaves out phonons, as well as grain boundaries, surfaces, spin–orbit coupling and localisation beyond the cell.", "structures found by": "Three supercells of different shapes each had 200 Mo sites. In each, 6 random Mo atoms were replaced by Rh. Each cell was shaken and relaxed on the learned potential PET-MAD, and PBEsol then relaxed its atoms and its cell. The disorder is frozen in, and wasn't annealed. We didn't calculate whether the crystal would hold so much, or would hold it in this form, so a real film may instead have other defects, clusters or a second phase.", "our tests": "We compared about 680 of our results with about 3 defects for each 100 sites, in PBEsol, with the dilute limit by another method and program, which they needn't match exactly. In hosts with ample carriers, about 530 defects with no spin gave a median of 0.99 times that limit, with four fifths between 0.78 and 1.22 times, and all between 0.3 and 2.5. Another 70 weak scatterers, whose limit is under 5 µΩ·cm, gave 0.8 to 2.3 times, and 34 that were run with spin 0.2 to 1.9. In semimetals and other hosts with few carriers, 46 gave 0.1 to 3.3 times. That leaves out the cases that we call unresolved and ten whose guests lay in another place, and no larger amount was compared. The functionals share these errors, so their spread is no bound on them.", "lab check": "This method narrowly passed its lab check on crystals. r²SCAN (or PBEsol, for three with moments) was off by a factor of 1.32 on average, where our limit for passing is 1.35, against the measured residual resistivities of 21 crystals with 2 to 26% of vacancies or solutes. It gave 0.6 to 1.3 times the measured value, but 3.5 times for one nitride whose perfect crystal is unstable. It put in the right order all ten pairs that differ only in amount, and whose measured values differ by over 20%. None had interstitials or exchanged atoms, and none was of NiAl, TiN, Ru, Mo, Rh or Ir.", "results": {"r²SCAN": {"the residual resistivity, in µΩ·cm": 15.3, "the same from each cell alone, µΩ·cm": [16.2, 14.3, 15.3], "the same from η of 0.2 to 0.6 eV, µΩ·cm": 16.2, "the same for the perfect crystal, which should give zero, µΩ·cm": 0.1, "states at the Fermi level, per eV and atom": 0.63, "the perfect crystal's states there": 0.52}, "PBEsol": {"the residual resistivity, in µΩ·cm": 15.5, "the same from each cell alone, µΩ·cm": [15.9, 14.3, 16.2], "the same from η of 0.2 to 0.6 eV, µΩ·cm": 16.4, "the same for the perfect crystal, which should give zero, µΩ·cm": 0.1, "states at the Fermi level, per eV and atom": 0.68, "the perfect crystal's states there": 0.57}, "LDA": {"the residual resistivity, in µΩ·cm": 15.6, "the same from each cell alone, µΩ·cm": [16.3, 14.0, 16.4], "the same from η of 0.2 to 0.6 eV, µΩ·cm": 16.4, "the same for the perfect crystal, which should give zero, µΩ·cm": 0.1, "states at the Fermi level, per eV and atom": 0.68, "the perfect crystal's states there": 0.57}}, "the methods' range, as % of their mean": 2, "the resistivity over the number of defects for each 100 of all the sites, µΩ·cm": {"r²SCAN": 5.1, "PBEsol": 5.2, "LDA": 5.2}, "each element's rough share of the states at the Fermi level within the atoms' spheres, in r²SCAN, %": {"Mo": 93, "Rh": 8}, "the relaxed cells, in PBEsol": {"density, g/cm³": 10.5, "the perfect crystal's density, g/cm³": 10.5, "swelling over the perfect crystal with as many sites, % by volume (unsure by 0.5 points or more)": -0.3, "the largest principal strain of any cell against the perfect crystal, at equal volumes, % (unsure by up to 2 points)": 0.1, "rms move of the atoms from their sites, Å": 0.03, "shortest and typical distance from an atom of the first element to the nearest of the second, Å": {"Rh–Rh": [2.86, 5.28], "Rh–Mo": [2.64, 2.72], "Mo–Mo": [2.61, 2.68]}}, "the first cell": {"vectors, Å": [[-3.128, -6.24, -12.476], [3.127, -12.469, 6.232], [-14.036, -1.554, 4.666]], "atoms, Å": [["Mo", -9.39, -18.74, -3.11], ["Mo", -7.8, -17.18, -4.71], ["Mo", -6.25, -15.6, -6.24], ["Mo", -6.21, -18.7, -3.1], ["Mo", -4.69, -17.15, -4.69], ["Mo", -3.13, -15.59, -6.24], ["Mo", -1.56, -14.03, -7.8], ["Mo", -1.56, -17.15, -4.69], ["Mo", -14.04, -14.03, -4.69], ["Mo", -12.49, -12.46, -6.26], ["Mo", -14.04, -17.15, -1.58], ["Mo", -12.47, -15.59, -3.13], ["Mo", -10.92, -14.03, -4.7], ["Mo", -9.37, -12.5, -6.26], ["Mo", -7.79, -10.92, -7.75], ["Mo", -6.26, -9.36, -9.37], ["Mo", -4.71, -7.79, -10.91], ["Mo", -12.48, -18.7, -0.01], ["Mo", -10.94, -17.16, -1.59], ["Mo", -9.35, -15.61, -3.08], ["Mo", -7.8, -14.0, -4.69], ["Mo", -6.22, -12.5, -6.27], ["Mo", -4.69, -10.91, -7.8], ["Mo", -3.12, -9.36, -9.36], ["Mo", -7.77, -17.17, -1.6], ["Mo", -6.24, -15.59, -3.13], ["Mo", -4.68, -14.03, -4.69], ["Mo", -3.12, -12.47, -6.24], ["Mo", -1.57, -10.92, -7.82], ["Mo", -4.67, -17.14, -1.56], ["Mo", -3.12, -15.59, -3.13], ["Mo", -1.55, -14.03, -4.69], ["Mo", 0.0, -15.59, -3.13], ["Mo", -15.6, -9.36, -6.26], ["Mo", -14.06, -7.76, -7.79], ["Mo", -14.03, -10.91, -4.69], ["Mo", -12.47, -9.33, -6.29], ["Mo", -10.91, -7.77, -7.85], ["Mo", -14.04, -14.03, -1.57], ["Mo", -12.49, -12.46, -3.14], ["Mo", -10.87, -10.91, -4.69], ["Mo", -9.39, -9.33, -6.27], ["Mo", -7.81, -7.8, -7.8], ["Mo", -6.25, -6.24, -9.36], ["Mo", -12.43, -15.59, -0.02], ["Mo", -10.94, -14.01, -1.59], ["Mo", -9.38, -12.5, -3.1], ["Mo", -6.22, -9.34, -6.27], ["Mo", -4.68, -7.79, -7.81], ["Mo", -3.12, -6.24, -9.36], ["Mo", -10.93, -17.17, 1.57], ["Mo", -7.78, -14.01, -1.6], ["Mo", -6.21, -12.48, -3.11], ["Mo", -4.73, -10.91, -4.67], ["Mo", -3.12, -9.36, -6.24], ["Mo", -15.6, -9.35, -3.13], ["Mo", -7.77, -17.17, 1.56], ["Mo", -6.29, -15.59, -0.01], ["Mo", -4.67, -14.04, -1.56], ["Mo", -3.12, -12.47, -3.13], ["Mo", -1.57, -10.91, -4.69], ["Mo", -3.13, -15.59, -0.01], ["Mo", -1.55, -14.04, -1.58], ["Mo", 0.0, -12.47, -3.13], ["Mo", 0.01, -15.59, -0.01], ["Mo", -14.04, -7.8, -4.7], ["Mo", -12.48, -6.19, -6.24], ["Mo", -14.03, -10.91, -1.57], ["Mo", -12.48, -9.35, -3.15], ["Mo", -10.93, -7.8, -4.71], ["Mo", -9.36, -6.23, -6.23], ["Mo", -12.47, -12.47, -0.02], ["Mo", -10.91, -10.91, -1.57], ["Mo", -9.38, -9.33, -3.11], ["Mo", -7.81, -7.84, -4.69], ["Mo", -6.25, -6.24, -6.24], ["Mo", -4.69, -4.68, -7.8], ["Mo", -12.47, -15.58, 3.1], ["Mo", -10.94, -14.01, 1.57], ["Mo", -9.36, -12.52, -0.01], ["Mo", -7.8, -10.91, -1.62], ["Mo", -6.21, -9.33, -3.11], ["Mo", -4.69, -7.8, -4.69], ["Mo", -3.12, -6.24, -6.24], ["Mo", -9.35, -15.58, 3.05], ["Mo", -7.77, -14.0, 1.57], ["Mo", -6.26, -12.49, -0.03], ["Mo", -4.69, -10.92, -1.51], ["Mo", -3.12, -9.36, -3.12], ["Mo", -1.57, -7.8, -4.69], ["Mo", -6.23, -15.59, 3.12], ["Mo", -4.67, -13.98, 1.57], ["Mo", -3.1, -12.49, -0.03], ["Mo", -1.56, -10.91, -1.56], ["Mo", -14.03, -10.91, 1.54], ["Mo", -1.56, -14.03, 1.55], ["Mo", 0.01, -12.47, -0.01], ["Mo", 1.56, -14.02, 1.55], ["Mo", -15.61, -6.24, -3.13], ["Mo", -14.04, -7.79, -1.58], ["Mo", -12.48, -6.24, -3.11], ["Mo", -12.48, -9.35, -0.02], ["Mo", -10.93, -7.78, -1.57], ["Mo", -9.35, -6.24, -3.12], ["Mo", -7.8, -4.67, -4.68], ["Mo", -12.48, -12.44, 3.11], ["Mo", -10.9, -10.91, 1.54], ["Mo", -9.35, -9.38, -0.01], ["Mo", -7.81, -7.78, -1.57], ["Mo", -6.24, -6.23, -3.12], ["Mo", -4.68, -4.67, -4.68], ["Mo", -10.91, -14.03, 4.67], ["Mo", -9.35, -12.46, 3.1], ["Mo", -7.75, -10.9, 1.53], ["Mo", -6.26, -9.33, -0.03], ["Mo", -4.68, -7.79, -1.56], ["Mo", -3.12, -6.24, -3.12], ["Mo", -1.56, -4.68, -4.68], ["Mo", -9.35, -15.58, 6.21], ["Mo", -7.8, -14.04, 4.68], ["Mo", -6.25, -12.48, 3.14], ["Mo", -3.1, -9.33, -0.03], ["Mo", -1.55, -7.78, -1.57], ["Mo", -4.68, -14.03, 4.71], ["Mo", -3.1, -12.49, 3.14], ["Mo", -1.61, -10.91, 1.55], ["Mo", 0.0, -9.36, 0.0], ["Mo", -1.55, -14.03, 4.68], ["Mo", 0.01, -12.47, 3.11], ["Mo", 1.55, -10.91, 1.56], ["Mo", -14.04, -4.67, -1.57], ["Mo", -14.06, -7.81, 1.52], ["Mo", -12.48, -6.24, 0.03], ["Mo", -10.93, -4.68, -1.58], ["Mo", -12.47, -9.3, 3.1], ["Mo", -10.89, -7.81, 1.53], ["Mo", -9.36, -6.24, 0.0], ["Mo", -7.81, -4.67, -1.56], ["Mo", -6.25, -3.12, -3.12], ["Mo", -10.91, -10.91, 4.66], ["Mo", -9.36, -9.33, 3.11], ["Mo", -7.79, -7.77, 1.55], ["Mo", -6.23, -6.24, -0.01], ["Mo", -4.66, -4.68, -1.57], ["Mo", -3.12, -3.12, -3.12], ["Mo", -10.89, -14.02, 7.78], ["Mo", -9.36, -12.46, 6.22], ["Mo", -7.8, -10.9, 4.65], ["Mo", -6.26, -9.33, 3.14], ["Mo", -4.68, -7.84, 1.55], ["Mo", -3.12, -6.23, 0.0], ["Mo", -1.5, -4.67, -1.56], ["Mo", -7.75, -14.01, 7.77], ["Mo", -6.27, -12.45, 6.21], ["Mo", -4.68, -10.91, 4.62], ["Mo", -3.1, -9.33, 3.13], ["Mo", -1.57, -7.8, 1.56], ["Mo", -0.02, -6.26, 0.02], ["Mo", -3.09, -12.45, 6.21], ["Mo", -1.55, -10.9, 4.66], ["Mo", 0.01, -9.35, 3.11], ["Mo", 0.01, -12.47, 6.23], ["Mo", 1.57, -10.91, 4.67], ["Mo", -14.05, -4.65, 1.52], ["Mo", -10.92, -4.67, 1.47], ["Mo", -9.37, -3.13, 0.03], ["Mo", -12.47, -9.35, 6.22], ["Mo", -10.89, -7.81, 4.68], ["Mo", -9.4, -6.18, 3.11], ["Mo", -7.78, -4.64, 1.53], ["Mo", -6.22, -3.15, -0.02], ["Mo", -10.91, -10.91, 7.78], ["Mo", -9.34, -9.35, 6.23], ["Mo", -7.81, -7.79, 4.66], ["Mo", -6.25, -6.23, 3.11], ["Mo", -4.68, -4.69, 1.57], ["Mo", -3.12, -3.12, 0.0], ["Mo", -1.54, -1.56, -1.56], ["Mo", -9.35, -12.49, 9.33], ["Mo", -7.79, -10.91, 7.79], ["Mo", -6.23, -9.35, 6.25], ["Mo", -4.68, -7.79, 4.67], ["Mo", -3.12, -6.23, 3.11], ["Mo", -1.56, -4.68, 1.55], ["Mo", -0.02, -3.09, 0.01], ["Mo", -1.54, -7.79, 4.67], ["Mo", 0.0, -6.23, 3.11], ["Mo", -12.42, -3.17, 3.11], ["Mo", -12.49, -6.24, 6.18], ["Mo", -10.91, -4.67, 4.72], ["Mo", -7.75, -4.7, 4.69], ["Mo", -6.28, -3.14, 3.13], ["Mo", -4.73, -1.56, 1.56], ["Mo", -14.03, -1.55, 4.66], ["Rh", -7.81, -10.92, -4.69], ["Rh", -9.35, -15.57, -0.03], ["Rh", -4.68, -10.91, 1.55], ["Rh", -12.48, -6.23, 3.11], ["Rh", -9.39, -3.16, 3.17], ["Rh", -7.75, -1.5, 1.51]]}, "run_times": ["relaxations with the learned potential PET-MAD, and not DFT, 4 runs (200 atoms): 19 to 41 s each on 4 vCPUs (AMD EPYC).", "PBEsol relaxation, in VASP, 8 runs (200 atoms): 416 to 2,256 s each on 32 vCPUs (AMD EPYC).", "r²SCAN single point with optical matrix elements, in VASP, 6 runs (200 atoms): 2,181 to 5,545 s each on 32 vCPUs (AMD EPYC, Intel Xeon).", "PBEsol single point with optical matrix elements, in VASP, 6 runs (200 atoms): 1,168 to 3,176 s each on 32 vCPUs (AMD EPYC).", "LDA single point with optical matrix elements, in VASP, 6 runs (200 atoms): 1,130 to 3,604 s each on 32 vCPUs (AMD EPYC)."]}